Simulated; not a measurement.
{"formula": "Ru2AlSn", "space_group": "Fm-3m", "property": "Bader charges", "method": {"name": "r²SCAN, with Bader's analysis of the density", "program": "our DFT code", "known_error": "In our tests on over 100 crystals, our DFT code's and VASP's mean charges of an element differed by 0.01 e in the median, and by about 0.3 e at most, in perchlorates, where our DFT code's match a calculation with all the electrons."}, "notes": ["A Bader charge is not an oxidation state: in a salt it's usually smaller, and in an alloy it also counts how the atoms share the space.", "Our own script averages the atoms' charges, and gives any maximum of the density on a bond between two like atoms of a non-metal or metalloid to those atoms.", "Electrons between the atoms, as in an electride, count as an atom's unless the density has a maximum there.", "The values leave out spin–orbit coupling."], "values": {"mean_charges_e": {"Ru": -1.31, "Al": 1.96, "Sn": 0.67}, "mean_basin_volumes_Å3": {"Ru": 19.4, "Al": 5.8, "Sn": 14.5}}, "structure": {"cell": {"a": 6.186}, "sites": [["Ru", "8c", 0.25, 0.25, 0.25], ["Al", "4a", 0, 0, 0], ["Sn", "4b", 0.5, 0.5, 0.5]], "relaxed_in": "r²SCAN", "starting_structure": "a calculated one from the Alexandria database"}, "ground_state": {"method": "r²SCAN", "program": "our DFT code", "energy_above_hull_meV_per_atom": 4, "magnetic_order": "none"}, "run_times": {"this_property": ["Our DFT code, r²SCAN single point with Bader charges (4 atoms, 15×15×15 k-mesh): 9 s on 4 vCPUs (AMD EPYC)."]}}